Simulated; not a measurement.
{"material": "amorphous SiO₂/largely crystalline HfO₂ with an oxide layer of 75% W and 25% Yb", "family": "dipole layers between amorphous silica and largely crystalline hafnia", "design": {"dopant": "W", "codopant": "Yb", "share": 25}, "added_cations_1e14_per_cm2": {"W": 5.44, "Yb": 1.81}, "method": "Learned potentials made this structure. NEP89 quenched the two films, and PET-MAD relaxed them, and then, with every mass set to 25 u, melted the middle of the stack at 5000 K, held it at 3200 K for 4.5 ps, cooled it to 1400 K in 9 ps and then to 100 K, and relaxed it. r²SCAN in VASP at 420 eV (PAW, Γ point, dipole correction) then relaxed it for up to 12 steps, towards 0.12 eV/Å. Atoms tagged 0 stayed where the potentials put them, and those tagged 2 moved as one body. A threshold shift is the vacuum step of a blank, which is the same stack with a layer of HfO₂, less this stack's. The learned potential is poor for open 4f shells, so it melted Lu in place of Yb, and only the DFT relaxation tells the two apart. There Yb is trivalent, with its 4f electrons held in the core, so their levels are left out of the gap. Our DFT code has no PAW file of Eu, Gd or Yb with 4f in the core, so VASP calculated these cells. The undoped ones are our DFT code's.", "check_against_measurements": "This method missed its check: for six elements, differences between mean shifts were 0.32 V off, where 0.25 was allowed and predicting no change gives 0.44. That supports a large change's direction, and not its size. The other quantities are unchecked. No measured shift was compared for W. No measured shift was compared for Yb.", "limits": "There is no silicon channel, gate metal or fixed charge, and the layer was put at the interface by hand. The potentials have no explicit long-range electrostatics. PET-MAD's energies favour large dipoles more than r²SCAN's do, so it probably exaggerates differences between layers. The slab's free faces can set its gap. The melt's height is fixed by an assumed volume for each oxide, which the added thickness mostly repeats.", "note": "This is one small glass. Its step scatters from glass to glass by 0.6 to 1.2 V, depending on the layer, so only the mean of many is a prediction. A state's shares are of its weight inside VASP's PAW spheres, and another division would give other shares.", "zero_of_the_shifts": "The blank only adds HfO₂ to HfO₂, which should shift nothing, yet its vacuum step lies 0.26 ± 0.05 V from that of the stack with no layer, for an unknown cause. So the zero of these shifts is unsure by about that much, and those from the blank were mostly more negative than the measured ones. This layer's mean shift is negative from the blank and positive from the stack with no layer, so the calculation doesn't show which way it moves a threshold.", "threshold_shift_of_all_cells_V": {"mean": -0.183, "standard_error": 0.09, "cells": 126, "mean_from_the_stack_with_no_layer": 0.083}, "r2SCAN": {"vacuum_step_hafnia_less_silica_eV": -0.751, "slab_gap_eV": 2.513, "highest_filled_state_shares": {"Si": 0.0, "O": 0.95, "Hf": 0.05, "W": 0.0, "Yb": 0.0}, "lowest_empty_state_shares": {"Si": 0.01, "O": 0.22, "Hf": 0.0, "W": 0.76, "Yb": 0.01}, "threshold_shift_V": -0.622, "largest_force_left_eV_per_angstrom": 0.451, "dopants": {"W": {"effective_coordination_number": 4.52, "oxygen_bond_angstrom": 1.838, "share_of_its_oxygens_on_Si": 0.37, "share_of_its_oxygens_on_Hf": 0.3}, "Yb": {"effective_coordination_number": 5.9, "oxygen_bond_angstrom": 2.221, "share_of_its_oxygens_on_Si": 0.33, "share_of_its_oxygens_on_Hf": 0.17}}, "Si_O_Si_bridges": 42, "oxygens_on_one_Si": 12, "O_O_bonds": 0}, "structure_from_the_learned_potentials": {"cell_angstrom": [10.5, 10.5, 30.0], "elements": "Si Si Si O Si O Si O O O O Si Si Si Si O O Si O Si Si O O Si O Si O O Si O O Si O Si O Si Si O Si Si Si O O O O O O O O Si O O O O Si O O O O O O O O O O O O O O O O O O Hf Hf O O O O O O O O O Hf O O O O O O O O Hf O O O Hf O Hf O O Hf O Hf Hf Hf O O O Hf O O Hf Hf O O Hf O O Hf Hf O O O Hf Hf O O Hf Hf O Hf O O O O Hf Hf O O Hf O O O W O O O O O O W O O O O W O O O W O O W O O Yb O O Yb O W", "tags": "10111100011101110101110110100110100001000111000001010100100100000101011121111211211122212221211122121122112222222211222211212111121121211212122111111111111111111111111111111", "positions_angstrom": [[3.02, 7.338, 11.253], [4.583, 10.281, 6.044], [5.458, 5.953, 10.936], [0.226, 2.419, 10.631], [9.667, 9.098, 11.758], [8.178, 3.994, 10.068], [7.96, 3.932, 8.429], [3.571, 0.845, 5.286], [2.392, 4.998, 7.548], [2.192, 1.204, 11.996], [5.783, 6.804, 9.598], [6.77, 9.622, 12.783], [2.43, 1.911, 5.802], [1.651, 2.673, 11.357], [4.342, 3.048, 10.305], [3.316, 0.528, 9.828], [4.439, 0.126, 7.646], [9.194, 5.368, 13.93], [9.932, 1.533, 7.302], [8.238, 5.322, 11.026], [9.547, 1.425, 11.079], [4.417, 6.767, 11.851], [4.771, 2.489, 8.824], [0.886, 7.183, 13.454], [4.959, 4.48, 10.559], [3.667, 1.329, 8.448], [2.964, 6.724, 9.747], [2.744, 3.464, 5.374], [8.448, 7.494, 6.6], [8.055, 9.125, 11.94], [4.714, 1.938, 11.449], [3.612, 7.319, 6.331], [1.802, 6.801, 12.188], [7.721, 10.218, 5.862], [0.664, 5.128, 5.682], [2.115, 6.365, 8.379], [6.062, 6.389, 8.069], [8.549, 2.102, 12.198], [2.249, 4.91, 5.923], [8.604, 1.15, 8.156], [9.87, 1.815, 5.698], [2.71, 3.201, 10.253], [10.183, 8.481, 10.352], [8.657, 6.475, 9.991], [9.361, 3.34, 5.361], [0.924, 1.578, 5.233], [7.606, 2.42, 7.971], [9.434, 7.773, 7.878], [8.337, 8.736, 5.56], [9.878, 7.267, 9.317], [4.711, 6.505, 7.209], [3.926, 0.232, 13.534], [7.852, 10.403, 7.475], [10.162, 0.128, 11.835], [9.651, 4.77, 6.104], [9.295, 4.494, 7.677], [0.633, 6.31, 9.028], [6.132, 10.405, 5.517], [3.072, 6.178, 5.274], [9.219, 5.344, 12.297], [4.128, 8.732, 5.744], [7.008, 7.414, 7.294], [8.808, 6.131, 5.77], [6.715, 4.896, 8.059], [2.352, 7.602, 7.34], [10.278, 8.269, 13.0], [8.712, 0.802, 5.119], [0.398, 1.85, 17.504], [2.51, 1.845, 7.43], [8.818, 0.906, 9.735], [6.835, 5.706, 11.732], [1.586, 3.498, 12.698], [8.69, 1.648, 24.808], [3.285, 6.856, 20.668], [0.515, 1.571, 19.595], [1.531, 0.252, 15.25], [7.266, 1.627, 21.032], [8.659, 3.399, 22.854], [6.414, 8.601, 16.747], [2.062, 5.125, 20.941], [1.005, 8.634, 24.881], [4.616, 8.663, 21.118], [7.017, 3.24, 19.112], [6.981, 10.454, 19.151], [4.814, 5.136, 23.338], [8.693, 8.641, 24.817], [8.657, 10.388, 22.861], [7.295, 8.425, 20.533], [5.934, 3.39, 23.041], [3.444, 1.641, 24.82], [8.662, 6.898, 22.852], [4.558, 1.606, 21.219], [0.689, 6.893, 23.052], [3.165, 3.38, 20.744], [4.85, 6.9, 19.155], [9.803, 5.175, 21.227], [3.445, 8.632, 24.808], [7.403, 6.89, 24.434], [2.011, 1.666, 21.029], [10.07, 5.145, 23.339], [1.88, 6.901, 19.186], [7.312, 5.325, 20.45], [7.398, 3.394, 24.434], [3.41, 6.87, 22.86], [8.589, 6.876, 20.776], [3.126, 10.407, 20.75], [10.07, 8.64, 23.351], [3.404, 10.393, 22.863], [3.405, 3.381, 22.854], [3.443, 5.128, 24.814], [10.07, 1.642, 23.346], [1.003, 1.642, 24.876], [1.0, 5.142, 24.872], [7.401, 10.392, 24.442], [8.402, 10.358, 20.69], [0.167, 5.974, 14.242], [0.682, 3.392, 23.055], [2.154, 10.388, 24.451], [6.254, 8.638, 24.865], [0.683, 10.389, 23.068], [8.38, 3.411, 20.691], [5.76, 4.934, 19.157], [6.249, 5.141, 24.863], [6.909, 0.55, 13.648], [8.69, 5.149, 24.805], [0.609, 5.195, 19.493], [5.835, 1.608, 19.603], [9.743, 1.589, 21.211], [5.378, 1.252, 16.638], [2.153, 6.884, 24.445], [0.665, 8.644, 19.495], [2.088, 8.613, 20.983], [4.813, 1.642, 23.344], [9.821, 8.643, 21.204], [6.251, 1.647, 24.867], [9.784, 10.35, 19.283], [1.037, 3.213, 15.29], [4.821, 8.636, 23.341], [5.696, 8.804, 19.356], [5.929, 10.391, 23.057], [9.838, 6.9, 19.228], [2.154, 3.388, 24.443], [5.935, 6.886, 23.043], [4.602, 5.112, 21.067], [1.804, 7.913, 14.601], [6.776, 6.934, 15.998], [0.743, 4.878, 17.406], [4.484, 10.425, 19.213], [3.619, 9.218, 16.369], [3.166, 2.699, 16.78], [4.527, 3.276, 19.27], [3.066, 8.97, 11.408], [1.91, 9.181, 15.926], [6.664, 2.808, 15.03], [1.76, 10.41, 19.239], [5.307, 4.285, 17.07], [0.866, 8.764, 17.28], [3.865, 0.184, 11.672], [1.842, 3.334, 19.103], [8.126, 6.299, 14.786], [5.286, 6.383, 15.409], [1.396, 3.234, 17.016], [4.125, 3.131, 14.464], [5.582, 9.902, 11.671], [4.984, 2.913, 16.018], [9.158, 1.234, 14.973], [7.006, 6.077, 17.528], [5.382, 9.974, 15.347], [9.848, 3.424, 19.405], [8.911, 3.821, 14.301], [2.32, 2.051, 14.044], [6.313, 8.635, 13.967], [8.084, 2.139, 14.034]]}, "structure_after_r2SCAN": {"cell_angstrom": [10.5, 10.5, 30.0], "elements": "Si Si Si O Si O Si O O O O Si Si Si Si O O Si O Si Si O O Si O Si O O Si O O Si O Si O Si Si O Si Si Si O O O O O O O O Si O O O O Si O O O O O O O O O O O O O O O O O O Hf Hf O O O O O O O O O Hf O O O O O O O O Hf O O O Hf O Hf O O Hf O Hf Hf Hf O O O Hf O O Hf Hf O O Hf O O Hf Hf O O O Hf Hf O O Hf Hf O Hf O O O O Hf Hf O O Hf O O O W O O O O O O W O O O O W O O O W O O W O O Yb O O Yb O W", "tags": "10111100011101110101110110100110100001000111000001010100100100000101011121111211211122212221211122121122112222222211222211212111121121211212122111111111111111111111111111111", "positions_angstrom": [[3.046, 7.308, 11.219], [4.583, 10.281, 6.044], [5.477, 5.929, 10.953], [0.202, 2.518, 10.818], [9.672, 9.121, 11.764], [8.19, 3.969, 10.056], [7.96, 3.932, 8.429], [3.571, 0.845, 5.286], [2.392, 4.998, 7.548], [2.204, 1.205, 11.977], [5.796, 6.778, 9.607], [6.784, 9.675, 12.834], [2.43, 1.911, 5.802], [1.727, 2.704, 11.34], [4.334, 3.038, 10.299], [3.335, 0.469, 9.804], [4.439, 0.126, 7.646], [9.26, 5.369, 13.826], [9.932, 1.533, 7.302], [8.276, 5.304, 10.993], [9.532, 1.45, 11.116], [4.439, 6.762, 11.85], [4.771, 2.489, 8.824], [0.926, 7.146, 13.347], [4.93, 4.467, 10.593], [3.667, 1.329, 8.448], [3.012, 6.714, 9.707], [2.744, 3.464, 5.374], [8.448, 7.494, 6.6], [8.067, 9.182, 11.996], [4.701, 1.917, 11.438], [3.612, 7.319, 6.331], [1.776, 6.737, 12.049], [7.721, 10.218, 5.862], [0.664, 5.128, 5.682], [2.115, 6.365, 8.379], [6.062, 6.389, 8.069], [8.459, 2.066, 12.186], [2.249, 4.91, 5.923], [8.604, 1.15, 8.156], [9.87, 1.815, 5.698], [2.698, 3.105, 10.097], [10.138, 8.505, 10.341], [8.649, 6.462, 9.948], [9.361, 3.34, 5.361], [0.924, 1.578, 5.233], [7.606, 2.42, 7.971], [9.434, 7.773, 7.878], [8.337, 8.736, 5.56], [9.877, 7.276, 9.319], [4.711, 6.505, 7.209], [3.923, 0.208, 13.532], [7.852, 10.403, 7.475], [10.182, 0.146, 11.827], [9.651, 4.77, 6.104], [9.295, 4.494, 7.677], [0.644, 6.33, 9.042], [6.132, 10.405, 5.517], [3.072, 6.178, 5.274], [9.32, 5.324, 12.2], [4.128, 8.732, 5.744], [7.008, 7.414, 7.294], [8.808, 6.131, 5.77], [6.715, 4.896, 8.059], [2.352, 7.602, 7.34], [10.303, 8.247, 12.964], [8.712, 0.802, 5.119], [0.283, 1.78, 17.12], [2.51, 1.845, 7.43], [8.88, 0.941, 9.726], [6.872, 5.657, 11.715], [2.005, 3.623, 12.59], [8.679, 1.604, 24.334], [3.266, 6.84, 20.226], [0.49, 1.503, 19.187], [1.475, 0.274, 14.89], [7.267, 1.605, 20.547], [8.649, 3.355, 22.38], [6.223, 8.594, 16.661], [2.067, 5.071, 20.476], [0.994, 8.59, 24.408], [4.58, 8.614, 20.683], [6.973, 3.243, 18.672], [6.977, 10.424, 18.734], [4.803, 5.093, 22.864], [8.682, 8.597, 24.344], [8.646, 10.344, 22.388], [7.29, 8.381, 20.067], [5.923, 3.346, 22.568], [3.433, 1.597, 24.346], [8.652, 6.855, 22.378], [4.547, 1.569, 20.74], [0.679, 6.849, 22.578], [3.151, 3.326, 20.288], [4.819, 6.86, 18.777], [9.794, 5.155, 20.773], [3.434, 8.588, 24.334], [7.393, 6.846, 23.96], [2.01, 1.63, 20.558], [10.059, 5.101, 22.865], [1.856, 6.869, 18.762], [7.312, 5.294, 20.047], [7.387, 3.35, 23.96], [3.4, 6.826, 22.386], [8.567, 6.848, 20.333], [3.13, 10.353, 20.294], [10.059, 8.596, 22.877], [3.393, 10.35, 22.389], [3.394, 3.337, 22.38], [3.432, 5.084, 24.34], [10.059, 1.598, 22.872], [0.992, 1.599, 24.402], [0.989, 5.099, 24.398], [7.39, 10.348, 23.968], [8.375, 10.326, 20.245], [0.243, 5.943, 14.172], [0.671, 3.348, 22.582], [2.144, 10.344, 23.978], [6.243, 8.594, 24.392], [0.672, 10.346, 22.594], [8.351, 3.378, 20.237], [5.726, 4.945, 18.814], [6.238, 5.097, 24.389], [6.857, 0.606, 13.698], [8.679, 5.105, 24.331], [0.576, 5.184, 19.092], [5.817, 1.569, 19.111], [9.727, 1.537, 20.761], [5.365, 1.334, 16.732], [2.142, 6.84, 23.971], [0.627, 8.604, 19.088], [2.067, 8.573, 20.542], [4.802, 1.598, 22.87], [9.799, 8.597, 20.758], [6.24, 1.603, 24.393], [9.769, 10.308, 18.86], [0.893, 3.126, 14.928], [4.81, 8.592, 22.867], [5.703, 8.759, 18.885], [5.918, 10.347, 22.584], [9.831, 6.865, 18.804], [2.143, 3.344, 23.969], [5.925, 6.843, 22.569], [4.593, 5.054, 20.64], [1.946, 7.909, 14.378], [6.748, 7.033, 15.646], [0.592, 4.84, 17.012], [4.486, 10.352, 18.797], [3.545, 9.364, 16.241], [3.075, 2.639, 16.253], [4.496, 3.242, 18.805], [3.06, 8.936, 11.401], [1.875, 9.242, 15.654], [6.855, 2.776, 15.291], [1.752, 10.359, 18.803], [5.089, 4.539, 16.756], [0.721, 8.786, 16.904], [3.856, 0.159, 11.653], [1.841, 3.293, 18.624], [8.181, 6.353, 14.55], [5.321, 6.365, 14.998], [1.26, 3.193, 16.662], [4.536, 3.069, 14.206], [5.588, 9.876, 11.721], [5.001, 2.981, 15.936], [9.229, 1.173, 14.868], [6.982, 6.117, 17.147], [5.365, 10.099, 15.379], [9.855, 3.375, 19.003], [8.949, 3.83, 14.208], [2.56, 2.155, 13.986], [6.42, 8.691, 14.078], [8.098, 2.143, 14.062]]}, "run_times": ["melt and quench of 2 cells with the learned potential PET-MAD, 64 runs (173 atoms): 2,274 to 6,916 s each on 4 vCPUs (AMD EPYC, Intel Xeon).", "r²SCAN relaxation in VASP, 128 runs (173 atoms): 1,358 to 14,206 s each on 16 vCPUs (AMD EPYC, Intel Xeon).", "HSE06 single point in VASP, 4 runs (173 atoms): 2,264 to 3,886 s each on 16 vCPUs (AMD EPYC, Intel Xeon)."]}